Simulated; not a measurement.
{"formula": "ZnSb2O4", "space_group": "P4_2/mbc", "property": "Seebeck coefficient against doping and temperature", "of": {"carriers": "electrons"}, "method": {"name": "Boltzmann equation at a constant relaxation time, on HSE06's bands with spin–orbit coupling, as our own script fitted them to its levels and r²SCAN's", "program": "The DFT code and BoltzTraP2 26.3.1", "known_error": "In our only tests with gaps over 1 eV in r²SCAN, on three oxides and TiCoSb, whose gaps reach 2.2 eV, it fell short of all 14 measured coefficients, typically by a third."}, "notes": ["BoltzTraP2 interpolated the bands from 426 k-points that symmetry leaves distinct, and misses further points near the edges by about 2 meV.", "Each mass is that of one parabolic band with as many electrons and the same conductivity or Seebeck coefficient.", "The values without an axis are for grains of all orientations side by side.", "While one sign of carrier conducts, the coefficient depends on how the relaxation time changes with energy, and not on its length. The second set of values has scattering in proportion to the density of states, which in doped crystals missed measurements by more, nearly always falling short, and sometimes had the wrong sign.", "The highest power factor is sought among the dopings of 10¹⁷ to 10²¹ per cm³ that give the coefficient the carriers' own sign, and leave the Fermi level within 0.5 eV of the gap.", "Doping only moves the Fermi level in the static crystal's bands, which is crude at 10²¹ per cm³. Phonon drag and polarons are left out, and whether the crystal can be so doped or so heated isn't calculated.", "The remaining notes are on the crystal's structure and ground state.", "The gap in r²SCAN is typically 20 to 30% too narrow, by our tests."], "caution": "Some of these results are doubtful; see the notes after them.", "structure": {"cell": {"a": 8.559, "c": 5.949}, "sites": [["Zn", "4d", 0, 0.5, 0.25], ["Sb", "8h", 0.1633, 0.1782, 0], ["O", "8g", 0.1806, 0.6806, 0.25], ["O", "8h", 0.138, 0.4043, 0]], "relaxed_in": "r²SCAN", "starting_structure": "a measured one from the Crystallography Open Database"}, "values": {"seebeck_coefficient_microvolt_per_K": null}, "ground_state": {"method": "r²SCAN", "program": "dft", "energy_above_hull_meV_per_atom": 0, "magnetic_order": "none"}, "notes_on_the_results": {"notes": ["The fit to HSE06's levels misses by more than our check allows. So the figures are only a guide, and aren't counted as this crystal's values.", "The bands are r²SCAN's, corrected by a fit to HSE06's own levels at 59 k-points. Near the edges the fit misses a point that is left out of it by about 56 meV, on average.", "The bands have a gap of 3.61 eV, against a gap of 3.02 eV in r²SCAN with spin–orbit coupling.", "Within 0.3 eV of their bottom, the conduction bands have minima at Γ (one valley) and at Γ (one valley, 0.27 eV higher). Near the valence band's top the fit misses one of HSE06's own levels by 251 meV.", "The remaining notes are on the crystal's structure and ground state.", "Learned potentials relaxed some other structures of this formula and put them higher, and DFT didn't calculate them, so one may still be lower."]}, "run_times": {"this_property": ["r²SCAN+SOC single point with band energies, 13 runs (28 atoms, 24 k-points): from 17 s (bands at 5 k-points) to 75 s (bands at 46 k-points) on 16 vCPUs (AMD EPYC), summing to 10 min.", "Gaussian-process model of a hybrid's correction to the bands, 5 runs: 1 to 5 s each on 4 vCPUs (AMD EPYC), summing to 15 s.", "HSE06+SOC single point with band energies, 9 runs (28 atoms, 8 k-points, bands at 6 k-points, light settings): 80 s to 1.7 min each on 32 vCPUs (AMD EPYC), summing to 13 min.", "BoltzTraP2, band interpolation and Boltzmann transport (28 atoms, 16 bands, 426 irreducible k-points): 8 s on 4 vCPUs (AMD EPYC).", "BoltzTraP2, band interpolation and search for valleys (28 atoms, 16 bands, 426 irreducible k-points): 6 s on 4 vCPUs (AMD EPYC).", "Together these used 10 vCPU-hours."]}}